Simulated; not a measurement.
{"formula": "Tb5Tl3", "space_group": "P6_3/mcm", "property": "plasma frequency and Fermi velocity", "method": {"name": "r²SCAN", "program": "Our DFT code and BoltzTraP2 26.3.1", "known_error": "In our tests on 28 metals, its plasma frequencies missed the measured ones by 13% in the median and were mostly too high, most of all in the magnets Fe and FeSn, at 1.7 and 2.6 times the measured."}, "notes": ["BoltzTraP2 interpolated the bands from 1700 irreducible k-points. The sums over the Fermi surface are at 300 K, without spin–orbit coupling. The plasma frequency is Drude's, unscreened. All electrons are taken to have one mean free path λ, which isn't calculated. Correlations that make electrons heavier are left out.", "The remaining notes are on the crystal's structure and ground state.", "A real form can lie above another if it is made at high pressure or temperature. DFT can also misrank two forms, as r²SCAN puts rutile above anatase, and hcp Co above bcc.", "Tb is calculated as trivalent, with its 4f electrons held in the core, so their moment and levels are left out. Its PAW file is pslibrary's, regenerated with an added f projector that was set by agreement with VASP.", "The ground state's values with spin–orbit coupling are our DFT code's without it, plus the changes that VASP finds in r²SCAN, since our DFT code can't add it with our PAW files that hold 4f electrons in the core."], "caution": "The crystal's structure or ground state is in some doubt; see the notes after the results.", "structure": {"cell": {"a": 8.998, "c": 6.693}, "sites": [["Tb", "4d", "1/3", "2/3", 0], ["Tb", "6g", 0.2367, 0, 0.25], ["Tl", "6g", 0.5972, 0, 0.25]], "relaxed_in": "r²SCAN", "starting_structure": "a measured one from the Crystallography Open Database"}, "values": {"plasma_frequency_eV": 1.77, "rms_fermi_velocity_1e5_m_per_s": 1.74, "resistivity_times_mean_free_path_1e-16_ohm_m2": 31.2, "lowest_plasma_frequency_eV": 1.57, "highest_plasma_frequency_eV": 2.1, "resistivity_times_mean_free_path_along_best_axis_1e-16_ohm_m2": 21.0, "resistivity_times_mean_free_path_along_worst_axis_1e-16_ohm_m2": 41.3}, "ground_state": {"method": "r²SCAN", "program": "our DFT code", "energy_above_hull_meV_per_atom": 19, "magnetic_order_without_4f_moments": "none"}, "notes_on_the_results": {"notes": ["The plasma frequency is 1.57 eV in the ab plane and 2.10 along c, with a root mean square of 1.77. On their own k-mesh, these sums have 1.16 states per eV and atom at the Fermi level.", "The resistivity times λ is 41.3 × 10⁻¹⁶ Ω m² in the ab plane and 21.0 along c, with a harmonic mean of 31.2.", "The remaining notes are on the crystal's structure and ground state.", "Another structure of this formula, one from the Materials Project in space group I4/mcm, lies 14 meV per atom below the crystal.", "Its lanthanide's own metal may have a lower magnetic order or stacking than we have counted, which could raise the energy above the hull slightly.", "In r²SCAN the crystal came out without moments, but a metal with much Tb can have a lower state with weak 5d moments, as the element has. Its formation energy, and any height above the hull, would then be slightly too high."]}, "run_times": {"this_property": ["Our DFT code, r²SCAN single point with band energies, 11 runs (16 atoms, 150 k-points): from 8 s (bands at 24 k-points) to 2.8 min (bands at 1,700 k-points) on 16 vCPUs (AMD EPYC), summing to 9.2 min.", "BoltzTraP2, band interpolation and Boltzmann transport, 6 runs (16 atoms, 11 bands): from 4 s (24 irreducible k-points) to 43 s (1,700 irreducible k-points) on 4 vCPUs (AMD EPYC), summing to 72 s.", "Together these used 2.5 vCPU-hours."]}}